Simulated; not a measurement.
{"formula": "Ca3PbS4", "space_group": "Pmmm", "property": "effective masses", "method": {"name": "r²SCAN without spin–orbit coupling or phonons, as the bare bands' conductivity masses, averaged over each edge's carriers at 300 K", "program": "The DFT code and BoltzTraP2 26.3.1", "known_error": "Without spin–orbit coupling, masses in compounds of Tl, Pb, Bi, Po or At can be far off, and in our tests on two lead chalcogenides were about four times the measured ones or more."}, "notes": ["A carrier's mass is the harmonic mean over directions.", "The distance to the next band is the least at one k-point, among the states within 0.1 eV of the edge.", "Spin–orbit coupling on its heavy atoms can change the masses markedly.", "Coordinates of k are in the reciprocal axes of the conventional cell.", "The remaining notes are on the crystal's structure and ground state.", "The gap in r²SCAN is typically 20 to 30% too narrow, by our tests.", "With spin–orbit coupling a gap in r²SCAN is usually too narrow, so it needn't be nearer the real one than the gap without."], "caution": "Some of these results are doubtful; see the notes after them.", "structure": {"cell": {"a": 4.074, "b": 5.782, "c": 8.195}, "sites": [["Ca", "1a", 0, 0, 0], ["Ca", "2t", 0.5, 0.5, 0.2471], ["Pb", "1c", 0, 0, 0.5], ["S", "1e", 0, 0.5, 0], ["S", "1g", 0, 0.5, 0.5], ["S", "2s", 0.5, 0, 0.238]], "relaxed_in": "r²SCAN", "starting_structure": "a calculated one, made by putting other elements into a structure from the Materials Project or the Crystallography Open Database and relaxing it with the learned potential PET-OMat"}, "values": {"electron_mass_mₑ": 0.52, "electron_masses_by_direction_mₑ": {"along a": 0.43, "along c": 0.46, "along b": 0.78}, "electron_density_of_states_mass_mₑ": 0.81, "effective_density_of_conduction_states_at_300_K_per_cm3": 1.8e+19, "conduction_bottom_at": "Γ", "distance_to_the_next_conduction_band_eV": 0.09, "hole_mass_mₑ": 0.39, "hole_masses_by_direction_mₑ": {"along b": 0.19, "along c": 0.68, "along a": 1.1}, "hole_density_of_states_mass_mₑ": 0.48, "effective_density_of_valence_states_at_300_K_per_cm3": 8.2e+18, "valence_top_at": "zone-boundary point k = (0, 0.5, 0.5)", "distance_to_the_next_valence_band_eV": 1.32}, "ground_state": {"method": "r²SCAN", "program": "dft", "energy_above_hull_meV_per_atom": 17, "magnetic_order": "none"}, "notes_on_the_results": {"notes": ["With spin–orbit coupling the conduction bottom is at the zone-boundary point k = (0, 0.5, 0.5), so the electrons' masses may differ from these."]}, "run_times": {"this_property": ["r²SCAN single point with band energies (8 atoms, 48 k-points, bands at 60 k-points): 16 s on 4 vCPUs (Intel Xeon).", "r²SCAN single point with band energies, 5 runs (8 atoms, 48 k-points): from 8 s (bands at 320 k-points) to 17 s (bands at 277 k-points) on 16 vCPUs (Intel Xeon), summing to 61 s.", "BoltzTraP2, band interpolation and Boltzmann transport (8 atoms, 3 bands, 805 irreducible k-points): 26 s on 4 vCPUs (Intel Xeon).", "Together these used 19 vCPU-minutes."]}}